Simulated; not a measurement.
{"formula": "Sc4CoRh2In", "space_group": "R-3m", "property": "a calculation that gave no result", "of": {"calculation": "the spins' linear response", "settings": {"transition": "Néel", "functional": "r2SCAN"}}, "method": {"name": "the spins' linear response, for the crystal as relaxed in r²SCAN", "program": "dft"}, "notes": ["The remaining notes are on the crystal's structure and ground state.", "r²SCAN puts the magnetic metals Cr, Fe and Co too low in energy beside many of their compounds, so one that has been made can seem unstable, most of all where that element is among its competing phases.", "r²SCAN can give a metal moments that are too large, or that the real one lacks, and can choose the wrong order."], "structure": {"cell": {"a": 4.639, "c": 22.922}, "sites": [["Sc", "6c", 0, 0, 0.1163], ["Sc", "6c", 0, 0, 0.3689], ["Co", "3a", 0, 0, 0], ["Rh", "6c", 0, 0, 0.2499], ["In", "3b", 0, 0, 0.5]], "relaxed_in": "r²SCAN", "starting_structure": "a calculated one from the Alexandria database"}, "ground_state": {"method": "r²SCAN", "program": "dft", "energy_above_hull_meV_per_atom": 87, "magnetic_order": "antiferromagnetic"}, "notes_on_the_results": {"notes": ["The calculation in r²SCAN gave no ordering temperature. The response couldn't be completed, as happens where a moment dies on the finer mesh or the state is unstable, so there are no values."]}, "run_times": {"this_calculation": ["r²SCAN single point (16 atoms, 64 k-points, spin-polarised, light settings): 12 s on 4 vCPUs (Intel Xeon).", "r²SCAN single point with exchange couplings, stopped by an error (16 atoms, 392 k-points, spin-polarised): 2.2 min on 16 vCPUs (Intel Xeon).", "Together these used 36 vCPU-minutes."]}}